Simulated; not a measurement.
{"formula": "GeSi", "crystal": "ordered SiGe", "space_group": "F-43m", "property": "how much a point defect lowers the lattice thermal conductivity", "of": {"defect": "Co on Si's site", "site": "4c (0.25, 0.25, 0.25)", "charge": -1, "unpaired_electrons": 2, "masses_amu": {"Co": 58.9, "Si": 28.1}, "1e20_per_cm3_as_percent_of_the_atoms": 0.21}, "method": {"programs": "VASP 6.6.1, with our own scripts for the relaxations and force constants", "steps": ["The defect's spin and starting structure were taken from a separate search of ours in VASP, among several structures. By that search's energies in r²SCAN, set against HSE06's band edges, this is its stable charge for Fermi levels from 0.52 to 1.09 eV above the valence-band top, in a gap of 1.09 eV.", "The aim was to relax it in r²SCAN in supercells of 64 and 216 sites, and in HSE06 and PBEsol in 64, in a uniform background charge, and to take its force constants from moving the nearby atoms by ±0.02 Å, for its scattering of phonons. The runs have a cutoff of 420 eV and one k-point, away from Γ, but for r²SCAN's relaxation in the small supercell, which has 4 symmetric ones."], "sites_in_the_supercells": {"small": 64, "large": 216}}, "no_result": "Its force constants in r²SCAN, in the small supercell, leave one distortion unstable, but relaxing along that gained under 1 meV. So either its well is too flat for these force constants to resolve, or the single k-point has softened it, and no harmonic scattering rates can be given.", "structure": {"host": {"cell_in_Å": {"r²SCAN": {"a": 5.553}, "HSE06": {"a": 5.546}, "PBEsol": {"a": 5.56}}, "sites_in_r²SCAN": [["Ge", "4a", 0.0, 0.0, 0.0], ["Si", "4c", 0.25, 0.25, 0.25]], "starting_structure": "a calculated one from the Materials Project"}}, "notes": ["VASP prints its BRMIX warning once in a charged cell's first, rough run, since that starts from neutral atoms' density. That one is harmless."], "run_times": ["r²SCAN relaxation in VASP, 3 runs (64 atoms): 398 to 1,586 s each on 32 vCPUs (AMD EPYC, Intel Xeon).", "r²SCAN relaxation in VASP, 2 runs (64 atoms): 145 to 157 s each on 16 vCPUs (AMD EPYC).", "r²SCAN force constants in VASP, 3 runs (64 atoms): 587 to 3,986 s each on 16 vCPUs (AMD EPYC, Intel Xeon).", "the change in the force constants, and the supercell's stability: 2 s on 4 vCPUs (AMD EPYC)."]}